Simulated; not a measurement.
{"formula": "AgAlO2", "space_group": "Pna2_1", "property": "dielectric response", "method": {"name": "r²SCAN perturbation theory, at 0 K", "program": "dft", "known_error": "In our tests against measurements, in r²SCAN, electronic permittivities under 5, in transition metals' compounds, were typically 10% off (4 crystals), and static ones under 20 were 4% off (85, mostly measured at room temperature)."}, "notes": ["In our tests on crystals that have gaps under 1.5 eV and no Pb or Bi, the electronic permittivity was up to 40% off.", "The indices and the reflectance, at normal incidence, hold well below the gap and above the vibrations, and the polarisability is by Clausius and Mossotti's relation. A single permittivity is a mean over directions, and the single index and the reflectance follow from the mean electronic permittivity. The principal indices are listed lowest first, and the birefringence is their spread.", "Tensors have x along a and y in the plane of a and b, and a Born tensor is that of the atom at its site's listed position, with a row for each direction of the field. An element's sites are numbered in the structure's order.", "The listed frequencies are harmonic, at Γ and transverse, with each degenerate set given once. Stability away from Γ wasn't calculated.", "The static permittivity is for a cell that keeps its shape, so it leaves out any part from a piezoelectric strain.", "The remaining notes are on the crystal's structure and ground state.", "A real form can lie above another if it is made at high pressure or temperature. DFT can also misrank two forms, as r²SCAN puts rutile above anatase, and hcp Co above bcc.", "r²SCAN puts Cu's and Ag's filled d levels too high, so such a compound's gap is typically 0.8 to 1.5 eV too narrow, and can close."], "caution": "Some of these results are doubtful; see the notes after them.", "structure": {"cell": {"a": 5.395, "b": 6.97, "c": 5.417}, "sites": [["Ag", "4a", 0.053, 0.135, 0], ["Al", "4a", 0.0643, 0.6245, -0.0002], ["O", "4a", 0.0313, 0.5682, 0.3145], ["O", "4a", 0.1217, 0.1735, 0.4355]], "relaxed_in": "r²SCAN", "starting_structure": "a measured one from the Crystallography Open Database"}, "values": {"static_permittivity": 8.85, "electronic_permittivity": 3.85, "ionic_permittivity": 4.99, "refractive_index": 1.96, "principal_refractive_indices": [1.957, 1.959, 1.973], "birefringence": 0.016, "reflectance_below_the_gap": 0.106, "electronic_polarisability_Å3_per_formula_unit": 5.93, "static_permittivity_tensor": [[9.8, 0, 0], [0, 7.62, 0], [0, 0, 9.12]], "electronic_permittivity_tensor": [[3.83, 0, 0], [0, 3.84, 0], [0, 0, 3.89]], "born_charges_e": [{"site": "Ag", "mean": 1.29, "tensor": [[1.1, -0.01, -0.03], [0.01, 1.39, -0.05], [0.01, -0.02, 1.38]]}, {"site": "Al", "mean": 2.68, "tensor": [[2.68, 0.04, 0.04], [-0.14, 2.67, 0.18], [-0.06, -0.13, 2.69]]}, {"site": "O1", "mean": -2.0, "tensor": [[-1.75, -0.12, 0.09], [-0.11, -2.03, 0.17], [0.06, 0.17, -2.2]]}, {"site": "O2", "mean": -1.97, "tensor": [[-2.02, 0.2, -0.02], [0.23, -2.03, -0.06], [-0.07, 0, -1.87]]}], "infrared_active_frequencies_cm-1": [49, 65, 66, 67, 74, 79, 103, 130, 158, 194, 231, 242, 249, 283, 306, 310, 338, 383, 387, 415, 416, 433, 509, 581, 582, 600, 623, 810, 815, 818, 838, 847, 870], "permittivity_that_each_adds": [0.01, 0.0, 0.0, 0.01, 0.06, 0.0, 1.08, 0.86, 0.45, 0.01, 0.05, 0.06, 0.01, 0.03, 0.09, 0.07, 0.29, 0.44, 0.2, 0.05, 0.2, 0.02, 0.08, 0.03, 0.15, 0.23, 0.0, 0.09, 0.0, 0.17, 0.06, 0.17, 0.02], "other_optical_frequencies_cm-1": [53, 64, 78, 184, 206, 269, 342, 403, 471, 624, 841, 846], "highest_polar_longitudinal_frequency_cm-1": 911}, "measured": ["Measured on AgAlO2 (3-layer polytype, R-3m): highest zone-centre phonon 711 cm⁻¹ (powder, Raman)."], "ground_state": {"method": "r²SCAN", "program": "dft", "energy_above_hull_meV_per_atom": 83, "magnetic_order": "none"}, "notes_on_the_results": {"notes": ["The least direct gap is only 1.49 eV in r²SCAN, whose gaps are usually too narrow, so the electronic permittivity and the figures that follow from it may be too large. In our tests r²SCAN's ε∞ was 7% above measurement in GaAs, but 29% in Cu₂O, whose band edge has d states.", "Of the 4.99 that the ions add to the mean permittivity, 1.08 comes from the vibration at 103 cm⁻¹ (kinetic energy 37% Ag, 36% O and 27% Al), 0.86 from that at 130 cm⁻¹ (37% O, 33% Ag and 31% Al) and 0.45 from that at 158 cm⁻¹ (35% Ag, 34% Al and 31% O). The polar vibrations' mean frequency, weighted by what each adds and taken over inverse squares, is 163 cm⁻¹. That leaves out those under 103 cm⁻¹, which together add only 0.08.", "The lowest optical vibration's kinetic energy is 94% Ag, and the highest one's 81% O and 19% Al.", "The remaining notes are on the crystal's structure and ground state.", "The crystal lies 83 meV per atom above another structure of this formula, a measured one (COD 1509232) in space group P6_3/mmc."]}, "run_times": {"this_property": ["r²SCAN DFPT Γ-point phonons, permittivity and Born charges with their ground state (16 atoms, 96 k-points, further k-points of its own for the field's response): 84 s on 16 vCPUs (AMD EPYC)."]}}